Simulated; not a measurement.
{"material": "amorphous Ni₅₀B₃₃W₁₇", "nominal_atomic_percent": {"B": 33.0, "Ni": 50.0, "W": 17.0}, "how_its_cells_were_made": "The learned potential PET-MAD-S 1.6 cooled 6 melts of about 100 atoms (starting temperature 3700 to 4000 K) at 100 to 110 K/ps, with its pressure corrected to DFT's, to 45% of their starting temperature, and then to 300 K in a few ps. VASP, in r²SCAN at one k-point, without spin, then relaxed each glass's atoms and volume at 0 K. So fast a quench leaves more disorder than a real glass has, and the composition may really crystallise or unmix.", "cell": "Number 5 of 6. One cell's values scatter about the glass's.", "atoms_in_the_cell": {"B": 32, "Ni": 49, "W": 17}, "structure": {"method": "A learned potential's quench, relaxed in r²SCAN by VASP.", "cubic_cell_side_angstrom": 9.912, "positions_angstrom": {"B": [[1.3, 0.08, 2.43], [0.14, 2.05, 4.86], [7.7, 3.63, 7.89], [1.34, 0.72, 4.09], [5.84, 6.73, 4.77], [6.49, 3.15, 2.78], [8.63, 8.24, 4.22], [4.13, 5.82, 5.29], [6.92, 8.13, 1.14], [3.26, 6.44, 6.88], [0.13, 0.84, 1.29], [5.72, 1.45, 2.8], [9.2, 3.73, 2.36], [6.42, 4.61, 7.0], [7.47, 9.5, 0.11], [3.21, 0.94, 8.97], [5.76, 8.52, 7.2], [7.64, 3.7, 6.01], [4.31, 4.47, 0.36], [0.32, 5.54, 5.12], [0.05, 7.23, 0.9], [4.22, 7.54, 9.72], [9.09, 2.76, 8.54], [4.69, 2.96, 2.98], [2.24, 3.15, 6.95], [4.82, 2.04, 8.85], [2.6, 4.86, 9.89], [3.72, 3.01, 5.88], [7.41, 7.55, 7.26], [1.52, 7.18, 1.78], [9.81, 9.78, 7.64], [0.16, 7.24, 5.17]], "Ni": [[4.54, 1.86, 4.61], [7.43, 5.8, 8.33], [6.2, 7.97, 9.12], [3.26, 6.26, 1.3], [0.68, 2.06, 2.74], [9.75, 2.74, 0.51], [5.11, 0.18, 8.52], [3.82, 8.15, 7.85], [4.51, 6.57, 3.38], [5.64, 6.51, 6.83], [5.15, 2.58, 0.94], [9.4, 4.72, 8.91], [5.18, 4.68, 2.18], [2.99, 9.76, 4.83], [3.47, 4.22, 4.07], [3.93, 5.85, 8.77], [0.81, 4.19, 3.73], [1.11, 8.96, 0.76], [2.17, 4.99, 5.87], [7.0, 7.34, 3.15], [0.96, 0.52, 6.09], [8.37, 2.98, 4.15], [1.72, 9.51, 8.33], [9.09, 8.53, 6.29], [1.93, 1.4, 0.54], [3.47, 9.32, 0.3], [5.79, 0.21, 1.14], [4.12, 7.8, 5.45], [2.87, 8.5, 2.59], [3.3, 1.38, 7.03], [1.81, 7.89, 6.31], [1.02, 2.01, 8.12], [3.19, 3.03, 9.02], [0.18, 6.33, 7.11], [5.78, 5.94, 0.34], [0.86, 8.71, 4.0], [6.84, 8.38, 5.4], [9.24, 0.53, 9.42], [1.71, 4.72, 8.14], [5.68, 3.94, 8.83], [7.56, 4.91, 2.92], [8.09, 6.47, 0.89], [5.12, 0.02, 6.07], [7.43, 9.57, 7.79], [2.11, 2.41, 4.87], [4.28, 4.48, 6.9], [9.02, 0.44, 4.2], [5.07, 7.87, 1.54], [6.8, 1.07, 4.58]], "W": [[0.7, 5.07, 1.1], [2.75, 3.58, 1.8], [9.08, 7.89, 8.91], [2.11, 6.46, 3.87], [7.87, 1.57, 1.92], [5.93, 2.32, 6.76], [7.06, 1.77, 9.23], [7.53, 4.05, 0.62], [5.19, 9.24, 3.62], [1.7, 7.03, 9.17], [8.81, 8.93, 1.97], [5.85, 4.37, 4.75], [9.87, 3.77, 6.43], [9.51, 6.46, 3.08], [8.51, 1.58, 6.61], [7.98, 5.97, 5.46], [3.42, 1.06, 2.51]]}}, "density": {"method": "The volume that VASP's r²SCAN gave after the learned potential's quench.", "known_error": "Against 31 measured amorphous metals it was 3% high on average, and its root-mean-square error in a change was 9%.", "g_per_cm3": 10.8}, "resistivity": {"method": "Calculated by the Kubo–Greenwood formula, in r²SCAN without spin, by our plane-wave PAW DFT code, at 500 eV on a shifted 3×3×3 mesh. The formula's delta function is broadened to a half-width of 0.1 eV at 1/e of its height. The conductivity is averaged over the axes. The structure is VASP's relaxed one, with no thermal motion, so the temperature enters only by the Fermi function. Spin–orbit coupling, localisation beyond the cell, and a real sample's impurities, voids and surfaces are left out.", "known_error": "It narrowly missed our bar on 93 measured amorphous metals with under 40% of Mn, Fe and Co. It was about 10% low on average, and the root-mean-square error of the logarithm was 26% (32% among films), against 53% for one constant. By a split made afterwards, the 71 that are based on transition metals give 21% against 28%, with 83% of clearly different pairs in the right order, where our bar is 85%. All ten that measure over 300 µΩ cm came out at 0.4 to 0.7 of that. Only one of the 93 held nitrogen, and none was a boride or phosphide of an early transition metal.", "cautions": ["Some of these results are doubtful; see the notes after them."], "at_300_k_microohm_cm": 175.0, "at_other_broadenings_microohm_cm": {"0.05 eV": 204.0, "0.2 eV": 166.0, "0.4 eV": 157.0}, "notes_on_the_results": {"cautions": ["In this cell, the program found no broadening at which the conductivity is level at 300 K.", "Among the checked alloys that were calculated at 100 to 200 µΩ cm, one constant did as well as this method (22%), so a small difference from another such alloy may not be real."]}}, "density_of_states": {"method": "Our sums over the same levels, in r²SCAN without spin, by our plane-wave PAW DFT code, each broadened by exp(−x²/s²) with s = 0.15 eV, and counting both spins.", "known_error": "It wasn't checked against measurements. A measured Sommerfeld coefficient is larger than the bare one, by the electrons' coupling to vibrations and spins.", "at_the_fermi_level_per_ev_and_atom": 0.53}, "run_times": ["r²SCAN ground state and Kubo–Greenwood sums in our DFT code (98 atoms): 132 s on 16 vCPUs (AMD EPYC)."]}